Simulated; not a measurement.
{"formula": "La2RuIr3Ga4", "space_group": "P-4m2", "property": "electric field gradients and quadrupole couplings", "method": {"name": "r²SCAN", "program": "dft", "known_error": "These runs use's own PAW data, which differ from the ground state's."}, "notes": ["The gradients are for atoms at rest. Vzz is the tensor's principal value of largest size. A coupling is the size of eQVzz/h, for the isotope's tabulated quadrupole moment Q (Stone, IAEA, INDC(NDS)-0833, 2021). A site's number counts its element's sites in the structure's order.", "Spin–orbit coupling is left out, which can move the gradients at and beside Ir. In our tests it moved some heavy elements' by next to nothing, and Bi's in Bi₂Se₃ by over half."], "caution": "Some of these results are doubtful; see the notes after them.", "values": {"sites": {"La": {"Vzz_1e21_V_per_m2": -1.29, "asymmetry": 0.55, "isotope": "139La", "quadrupole_coupling_size_MHz": 6.41, "highest_NQR_line_MHz": 1.33}, "Ru": {"Vzz_1e21_V_per_m2": 13.3, "asymmetry": 0.0, "isotope": "101Ru", "quadrupole_coupling_size_MHz": 148, "highest_NQR_line_MHz": 44.3}, "Ir1": {"Vzz_1e21_V_per_m2": 41.1, "asymmetry": 0.0, "Vzz_axis": "along c", "isotope": "191Ir", "quadrupole_coupling_size_MHz": 811, "highest_NQR_line_MHz": 405}, "Ir2": {"Vzz_1e21_V_per_m2": -9.49, "asymmetry": 0.02, "Vzz_axis": "along c (towards a neighbouring Ga)", "isotope": "191Ir", "quadrupole_coupling_size_MHz": 187, "highest_NQR_line_MHz": 93.6}, "Ga1": {"Vzz_1e21_V_per_m2": -0.6, "asymmetry": 0.0, "isotope": "69Ga", "quadrupole_coupling_size_MHz": 2.49, "highest_NQR_line_MHz": 1.24}, "Ga2": {"Vzz_1e21_V_per_m2": -0.48, "asymmetry": 0.0, "isotope": "69Ga", "quadrupole_coupling_size_MHz": 2.0, "highest_NQR_line_MHz": 1.0}, "Ga3": {"Vzz_1e21_V_per_m2": -1.91, "asymmetry": 0.05, "isotope": "69Ga", "quadrupole_coupling_size_MHz": 7.89, "highest_NQR_line_MHz": 3.95}}}, "structure": {"cell": {"a": 4.373, "c": 9.927}, "sites": [["La", "2g", 0, 0.5, 0.2321], ["Ru", "1a", 0, 0, 0], ["Ir", "1b", 0.5, 0.5, 0], ["Ir", "2g", 0, 0.5, 0.626], ["Ga", "1c", 0.5, 0.5, 0.5], ["Ga", "1d", 0, 0, 0.5], ["Ga", "2g", 0, 0.5, 0.879]], "relaxed_in": "r²SCAN", "starting_structure": "a calculated one from the Alexandria database"}, "ground_state": {"method": "r²SCAN", "program": "dft", "energy_above_hull_meV_per_atom": 8, "magnetic_order": "none"}, "notes_on_the_results": {"notes": ["By Löwdin's projections in the DFT code, Ir1's d orbitals hold 8.10 electrons, and dxy + dx²−y² − (dxz + dyz)/2 − dz² is −0.16, with z along the axis of Vzz; Ir2's d orbitals hold 8.20 electrons, and dxy + dx²−y² − (dxz + dyz)/2 − dz² is −0.03, with z along the axis of Vzz. These counts move charge from anions to cations, so they compare only between sites with like neighbours, and to about 0.03 electron. A positive imbalance makes Vzz more positive, but uneven p orbitals, which aren't counted, often outweigh it.", "The gradient at Ir1 and Ir2 is less sure than the known error says.", "At La, Ru, Ga1, Ga2 and Ga3, a coarser mesh of k-points may change the gradient by up to a quarter, or by 0.04 × 10²¹ V/m² where it is small."]}, "run_times": {"this_property": ["r²SCAN single point with electric field gradients (10 atoms, 2,028 k-points): 4.2 min on 4 vCPUs (Intel Xeon).", "r²SCAN single point with electric field gradients on a coarser k-mesh as a check (10 atoms, 968 k-points): 59 s on 4 vCPUs (Intel Xeon).", "r²SCAN single point (10 atoms, 486 k-points): 44 s on 4 vCPUs (AMD EPYC).", "Together these used 24 vCPU-minutes."]}}